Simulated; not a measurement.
{"formula": "CdZnTeSe", "space_group": "Cc", "property": "Bader charges", "method": {"name": "r²SCAN+rVV10, with Bader's analysis of the density", "program": "our DFT code", "known_error": "In our tests on over 100 crystals, our DFT code's and VASP's mean charges of an element differed by 0.01 e in the median, and by about 0.3 e at most, in perchlorates, where our DFT code's match a calculation with all the electrons."}, "notes": ["A Bader charge is not an oxidation state: in a salt it's usually smaller, and in an alloy it also counts how the atoms share the space.", "Our own script averages the atoms' charges, and gives any maximum of the density on a bond between two like atoms of a non-metal or metalloid to those atoms.", "The values leave out spin–orbit coupling.", "The remaining notes are on the crystal's structure and ground state.", "The gap in r²SCAN+rVV10 is typically 20 to 30% too narrow, by our tests.", "With spin–orbit coupling a gap in r²SCAN+rVV10 is usually too narrow, so it needn't be nearer the real one than the gap without."], "values": {"mean_charges_e": {"Cd": 0.7, "Zn": 0.72, "Te": -0.61, "Se": -0.81}, "mean_basin_volumes_Å3": {"Cd": 22.9, "Zn": 15.8, "Te": 40.6, "Se": 32.8}}, "structure": {"cell": {"a": 8.637, "b": 8.634, "c": 7.363, "beta": 125.16}, "sites": [["Cd", "4a", 0, 0.1352, 0], ["Zn", "4a", 0.023, 0.3875, 0.4997], ["Te", "4a", 0.1517, 0.1377, 0.7501], ["Se", "4a", 0.1255, 0.3885, 0.2497]], "relaxed_in": "r²SCAN+rVV10", "starting_structure": "a calculated one from the Open Quantum Materials Database"}, "ground_state": {"method": "r²SCAN+rVV10", "program": "our DFT code", "energy_above_hull_meV_per_atom": 35, "magnetic_order": "none"}, "run_times": {"this_property": ["Our DFT code, r²SCAN+rVV10 single point with Bader charges (8 atoms, 180 k-points): 37 s on 4 vCPUs (AMD EPYC)."]}}